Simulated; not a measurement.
{"formula": "BaGa2Se2S2", "space_group": "Cccm", "property": "large polarons", "method": {"name": "r²SCAN+rVV10, by Fröhlich's model and Feynman's solution of it, from the band masses, the Born charges and the vibrations at Γ, with the response to a field in r²SCAN", "program": "dft", "known_error": "In our tests on six simple semiconductors and halides, the electrons' coupling lay within 20% of the value that follows from measurements in five (listed by Devreese, arXiv:cond-mat/0004497) and was half of it in CuCl (whose measured phonon we took from memory), and holes, edges of d or f bands and compounds of Pb, Bi or Po weren't tested."}, "notes": ["Spin–orbit coupling is left out. Where an edge is made of the levels of Se, other than s levels, it can change that carrier's mass severalfold, and the other values change with the mass.", "Masses are in electron masses, at the polar phonons' energy from each band edge, and α is the Fröhlich coupling. The model leaves out short-range forces, which can trap a carrier whatever its α.", "Here k is in the reciprocal vectors of the cell that is given.", "The remaining notes are on the crystal's structure and ground state.", "The gap in r²SCAN+rVV10 is typically 20 to 30% too narrow, by our tests."], "values": {"electron_frohlich_coupling": 1.25, "electron_polaron_binding_meV": 34, "electron_polaron_mass_m_e": 0.52, "hole_frohlich_coupling": 1.95, "hole_polaron_binding_meV": 55, "hole_polaron_mass_m_e": 1.4, "mean_longitudinal_polar_phonon_meV": 27}, "structure": {"cell": {"a": 6.145, "b": 11.006, "c": 11.214}, "sites": [["Ba", "4a", 0, 0, 0.25], ["Ga", "8l", 0.0077, 0.2567, 0], ["Se", "8l", 0.2431, 0.9156, 0], ["S", "8k", 0.25, 0.25, 0.1556]], "relaxed_in": "r²SCAN+rVV10", "starting_structure": "a calculated one, made by putting other elements into a structure from the Materials Project or the Crystallography Open Database and relaxing it with the learned potential PET-OMat"}, "ground_state": {"method": "r²SCAN+rVV10", "program": "dft", "energy_above_hull_meV_per_atom": 11, "magnetic_order": "none"}, "notes_on_the_results": {"notes": ["ε∞ is 5.06 and ε₀ is 8.75, and 1/ε∞ − 1/ε₀, as a mean over directions, is 0.0832. The longitudinal polar modes that screen most lie between 11 and 44 meV. One mean stands for them only roughly.", "Electrons, at the zone-boundary point k = (0, 1, 0): the conductivity mass is 0.42, and α uses ⟨√m⟩² = 0.42. Summed over the polar modes, α is 1.25, and with a mean phonon of 27 meV the length √(ħ/2mω) is 18.3 Å. The polaron is bound by 34.4 meV, and its mass is 0.52.", "Holes, at Γ: the conductivity mass is 0.74, and α uses ⟨√m⟩² = 1.0. Summed over the polar modes, α is 1.95, and with a mean phonon of 27 meV the length √(ħ/2mω) is 11.6 Å. The polaron is bound by 54.7 meV, and its mass is 1.4. With the band's anisotropy, the coupling is taken to add to the polaron's mass as α = 3.05 would in a round band. By direction and band, the masses run from about 0.29 to 8.2 or more, so one mass stands for them only roughly."]}, "run_times": {"this_property": ["r²SCAN+rVV10 finite-difference Γ-point phonons with their ground state (14 atoms, 48 k-points): 76 s on 16 vCPUs (AMD EPYC).", "r²SCAN DFPT permittivity and Born charges with their ground state (14 atoms, 48 k-points, further k-points of its own for the field's response): 23 s on 16 vCPUs (AMD EPYC).", "r²SCAN+rVV10 single point with band energies, 2 runs (14 atoms, 24 k-points, bands at 56 k-points): 11 to 14 s each on 16 vCPUs (AMD EPYC).", "Together these used 33 vCPU-minutes."]}}